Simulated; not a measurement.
{"formula": "RbAmPo2", "space_group": "R-3m", "property": "Bader charges", "method": {"name": "r²SCAN+rVV10, with Bader's analysis of the density", "program": "our DFT code", "known_error": "In our tests on over 100 crystals, our DFT code's and VASP's mean charges of an element differed by 0.01 e in the median, and by about 0.3 e at most, in perchlorates, where our DFT code's match a calculation with all the electrons."}, "notes": ["A Bader charge is not an oxidation state: in a salt it's usually smaller, and in an alloy it also counts how the atoms share the space.", "Our own script averages the atoms' charges, and gives any maximum of the density on a bond between two like atoms of a non-metal or metalloid to those atoms.", "Electrons between the atoms, as in an electride, count as an atom's unless the density has a maximum there.", "The values leave out spin–orbit coupling.", "The remaining notes are on the crystal's structure and ground state.", "Nearly all the compounds of Am and Po from which the hull is built are copies of like elements' compounds, so a missing competing phase is likelier than usual.", "A partly filled 5f shell has several states in r²SCAN, and a calculation can end in one that is up to 0.1 eV per atom above the lowest, with another gap and another ranking of the magnetic orders. In our tests, r²SCAN's volumes for metals with moments on americium ran from 4 to 15% too large. In our tests against measurement, r²SCAN bound trivalent americium too weakly, by about 0.8 eV for each Am atom, and tetravalent by 0.4. So it can make americium divalent where it really isn't.", "The ground state's moments on americium are the spins alone, without the orbital moments that spin–orbit coupling brings. In trivalent americium, the usual kind, the orbital moment cancels the spin, so americium may really have no moment.", "DFT can miss strong correlation in the 5f bands of americium, so the real states at the Fermi level may be quite different.", "r²SCAN+rVV10 can give a metal moments that are too large, or that the real one lacks, and can choose the wrong order."], "caution": "The crystal's structure or ground state is in some doubt; see the notes after the results.", "values": {"mean_charges_e": {"Rb": 0.76, "Am": 1.41, "Po": -1.09}, "mean_basin_volumes_Å3": {"Rb": 30.7, "Am": 24.7, "Po": 54.7}}, "structure": {"cell": {"a": 4.722, "c": 25.596}, "sites": [["Rb", "3a", 0, 0, 0], ["Am", "3b", 0, 0, 0.5], ["Po", "6c", 0, 0, 0.2352]], "relaxed_in": "r²SCAN+rVV10", "starting_structure": "a guess, made by putting other elements into another crystal's structure, with its cell estimated from like compounds, by learned potentials and a fit to DFT's volumes"}, "ground_state": {"method": "r²SCAN+rVV10", "program": "our DFT code", "energy_above_hull_meV_per_atom": 12, "magnetic_order": "antiferromagnetic", "kind_of_order_is_decided_in_this_method": false}, "notes_on_the_results": {"notes": ["The remaining notes are on the crystal's structure and ground state.", "The magnetic order is undecided, since the lowest states are too close to rank with confidence."]}, "run_times": {"this_property": ["Our DFT code, r²SCAN+rVV10 single point with Bader charges (8 atoms, 675 k-points, spin-polarised): 54 s on 16 vCPUs (Intel Xeon)."]}}